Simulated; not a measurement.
{"formula": "Y8As3Se5", "space_group": "R-3m", "property": "electric field gradients and quadrupole couplings", "method": {"name": "r²SCAN", "program": "dft", "known_error": "In our tests on 74 crystals, 83 quadrupole couplings of various elements lay typically 10% from the measured ones, and within 25% four times in five, though small ones can be far off."}, "notes": ["The gradients are for atoms at rest. Vzz is the tensor's principal value of largest size. A coupling is the size of eQVzz/h, for the isotope's tabulated quadrupole moment Q (Stone, IAEA, INDC(NDS)-0833, 2021). A site's number counts its element's sites in the structure's order."], "caution": "Some of these results are doubtful; see the notes after them.", "structure": {"cell": {"a": 8.18, "c": 20.102}, "sites": [["Y", "6c", 0, 0, 0.2456], ["Y", "18h", 0.1633, 0.8367, 0.0868], ["As", "9d", 0.5, 0, 0.5], ["Se", "3a", 0, 0, 0], ["Se", "3b", 0, 0, 0.5], ["Se", "9e", 0.5, 0, 0]], "relaxed_in": "r²SCAN", "starting_structure": "a guess, made by putting other elements into another crystal's structure, and relaxing or resizing it with learned potentials"}, "values": {"sites": {"Y1": {"Vzz_1e21_V_per_m2": 0.35, "asymmetry": 0.0}, "Y2": {"Vzz_1e21_V_per_m2": 2.41, "asymmetry": 0.2}, "As": {"Vzz_1e21_V_per_m2": -0.94, "asymmetry": 0.72, "Vzz_axis": "at right angles to c", "isotope": "75As", "quadrupole_coupling_size_MHz": 7.05, "highest_NQR_line_MHz": 3.82}, "Se1": {"Vzz_1e21_V_per_m2": -1.04, "asymmetry": 0.0}, "Se2": {"Vzz_1e21_V_per_m2": 1.32, "asymmetry": 0.0}, "Se3": {"Vzz_1e21_V_per_m2": -1.15, "asymmetry": 0.41}}}, "ground_state": {"method": "r²SCAN", "program": "dft", "energy_above_hull_meV_per_atom": 0, "magnetic_order": "none"}, "notes_on_the_results": {"notes": ["By Löwdin's projections, As's p orbital along the axis of Vzz holds 1.35 electrons, and the two across it 1.36 each on average. These counts move charge from anions to cations, so they compare only between sites with like neighbours, and to about 0.03 electron. In our tests an imbalance of under 0.2 electron followed the gradient poorly.", "At Y1, Y2, Se1, Se2 and Se3, a coarser mesh of k-points may change the gradient by up to a quarter, or by 0.04 × 10²¹ V/m² where it is small."]}, "run_times": {"this_property": ["r²SCAN single point with electric field gradients, 2 runs (16 atoms): 15 s (6×6×6 k-mesh) and 20 s (8×8×8 k-mesh) on 16 vCPUs (AMD EPYC).", "r²SCAN single point (16 atoms, 6×6×6 k-mesh): 18 s on 16 vCPUs (AMD EPYC).", "Together these used 14 vCPU-minutes."]}}